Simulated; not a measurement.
{"formula": "C18H8F2S2", "space_group": "P2_1/c", "property": "refractive index and optical absorption", "method": {"name": "r²SCAN+rVV10 by independent particles, moved to HSE06's gap, without excitons, local fields, phonons or spin–orbit coupling", "program": "dft", "known_error": "In our tests on three crystals of molecules or rare-gas atoms the refractive index was 6 to 9% too high, partly because their relaxed cells are denser than the measured ones."}, "notes": ["Local fields, which are strong in a molecule or a molecular ion, would lower the index most along its bonds, and can halve the birefringence.", "The onsets rest on HSE06's gap, which is too narrow in such crystals, and leave out excitons, which lower a real edge and so take back much of that error, or reverse it. In our two tests, that gap lay 0.3 and 0.4 eV above the measured edge of absorption.", "The remaining notes are on the crystal's structure and ground state.", "In a crystal of molecules, the gap in r²SCAN+rVV10 was typically 35 to 45% narrower than by G₀W₀ in our tests."], "structure": {"cell": {"a": 7.718, "b": 3.834, "c": 21.45, "beta": 92.35}, "sites": [["C", "4e", 0.0619, 0.0988, 0.4432], ["C", "4e", 0.0948, 0.6113, 0.646], ["C", "4e", 0.1138, 0.6666, 0.0441], ["C", "4e", 0.1552, 0.041, 0.2015], ["C", "4e", 0.1717, 0.5639, 0.9865], ["C", "4e", 0.2046, 0.6647, 0.5959], ["C", "4e", 0.3271, 0.1467, 0.2067], ["C", "4e", 0.3773, 0.5546, 0.602], ["C", "4e", 0.4366, 0.1025, 0.157], ["H", "4e", 0.0701, 0.0761, 0.2399], ["H", "4e", 0.3763, 0.2668, 0.2496], ["H", "4e", 0.4635, 0.5923, 0.564], ["H", "4e", 0.4303, 0.6926, 0.3386], ["S", "4e", 0.1167, 0.2417, 0.3697], ["F", "4e", 0.3373, 0.6225, 0.972]], "relaxed_in": "r²SCAN+rVV10", "starting_structure": "a measured one from the Crystallography Open Database"}, "values": {"refractive_index_at_long_wavelengths": 2.03, "electronic_permittivity": 4.13, "refractive_index_at_589_nm": 2.16, "refractive_index_at_589_nm_by_polarisation": {"along b": 1.84, "at 22° from a": 2.19, "at 24° from c": 2.42}, "birefringence_at_long_wavelengths": 0.466, "birefringence_at_589_nm": 0.578, "abbe_number": 9.3, "onset_of_direct_absorption_at_1_per_μm_eV": 3.17, "onset_above_band_gap_eV": 0.01, "onset_of_direct_absorption_at_10_per_μm_eV": 3.31, "direct_absorption_at_589_nm_per_μm": 0, "efficiency_of_an_ideal_solar_cell_0.5_μm_thick_by_direct_absorption_percent": 2.9}, "ground_state": {"method": "r²SCAN+rVV10", "program": "dft", "energy_above_hull_meV_per_atom": 198, "magnetic_order": "none"}, "notes_on_the_results": {"notes": ["Every transition is moved up by 0.62 eV, which makes the least direct gap 3.16 eV, as in HSE06. That is also its band gap.", "The transition across r²SCAN+rVV10's least direct gap, at Γ, is weak: its Kane energy 2|p|²/m is 0.46 eV, as a mean over polarisations. The first transition at that point whose mean Kane energy is 1 eV or more lies 0.89 eV higher.", "Some polarisation reaches 1 per μm at 3.16 eV, and at 3.64 eV all of them do, a spread of 0.48 eV. The first polarisation lies at 40° from c and the last nearly perpendicular to the bc plane, 56° apart.", "Up to 10 eV, the mean ε₂, smoothed by 0.1 eV, has 6 peaks, of which the lowest in energy and the most prominent are 11 at 4.0 eV, 3.8 at 5.0 eV, 3.4 at 6.0 eV and 2.0 at 7.7 eV.", "Sunlight (AM1.5G) offers 1.2 mA/cm² above the band gap of 3.16 eV, of which a film 500 nm thick on a mirror, with no reflection at its front, absorbs 1.1. With only the radiative loss of a perfect absorber with that gap, a film's efficiency would be 2.9%."]}, "run_times": {"this_property": ["HSE06 single point with band energies (60 atoms, 18 k-points, bands at 6 k-points): 65 s on 32 vCPUs (Intel Xeon).", "r²SCAN+rVV10 single point with independent-particle optics (60 atoms, 30 k-points, 256 bands, k·p interpolation between the k-points): 74 s on 16 vCPUs (Intel Xeon).", "r²SCAN+rVV10 single point with independent-particle optics (60 atoms, 30 k-points, 1 k-point for the optics, 86 empty bands): 32 s on 16 vCPUs (Intel Xeon).", "Together these used 63 vCPU-minutes."]}}